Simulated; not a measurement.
{"formula": "MnTaNbO6", "space_group": "P2_12_12", "property": "relaxed structure and formation energy", "method": {"name": "r²SCAN+U (U = 1.7 eV on Mn)", "program": "dft", "known_error": "On oxides and halides with a U in our tests, it missed measured formation enthalpies by 0.03 eV per atom and volumes by 1% on average. Its competing phases and elements may have used any of our builds. Put on one zero, their energies agreed within 0.13 meV per atom in nine of ten, but about one magnetic run in fifty ended in another state."}, "notes": ["A learned potential took the relaxation's first steps, and DFT finished it. No distortion of lower symmetry was looked for, except any that an order of spins or orbitals brings, so the crystal may be unstable against one.", "The values with spin–orbit coupling rest on a further run, with no atom moved and the spins started along c. All the others leave it out.", "The hull is built from a list of measured and predicted phases of these elements, in the same method. Most of those were relaxed by a learned potential and then loosely by DFT, which in a few left the potential's cell as it was.", "The energies of the metals with a U, and of O₂, F₂ and Cl₂, each have a shift that is fitted to measured formation enthalpies.", "A label such as Mn1 counts that element's sites, in the structure's order.", "Our list of phases has no other structure of this formula, so none was compared.", "The relaxed crystal is itself among the listed phases, one from the Materials Project.", "In our tests on oxides of divalent Mn or Ni, the gap in r²SCAN with a U was mostly too narrow, by up to 1.8 eV.", "r²SCAN+U can choose the wrong magnetic order, or give one to a crystal that really has none."], "values": {"formation_energy_eV_per_atom": -2.932, "energy_above_hull_meV_per_atom": 0, "band_gap_eV": 2.73, "gap_is_direct": false, "least_direct_gap_eV": 2.78, "density_g_per_cm3": 6.63, "volume_Å3_per_atom": 11.82, "magnetic_order": "ferrimagnetic", "kind_of_order_is_decided_in_this_method": true, "net_moment_μB_per_formula_unit": 0.0, "formation_energy_with_spin_orbit_eV_per_atom": -2.93, "band_gap_with_spin_orbit_eV": 2.72, "dimensions_of_bonding": 3, "is_polar": false, "nearest_neighbours_Å": {"Nb–O": 1.8, "Ta–O": 1.82, "Mn–O": 2.14}, "neighbours": {"Mn1 and Mn2": "6 O at 2.14 to 2.22 Å [MnO₆ octahedron, angles 79 to 107°]", "Ta": "6 O at 1.82 to 2.28 Å [TaO₆ octahedron, uneven bonds, angles 75 to 104°]", "Nb": "6 O (5 at 1.80 to 2.08 and 1 at 2.35 Å) [NbO₆ octahedron, uneven bonds, angles 74 to 105°]", "O1": "1 Ta at 1.82 Å and 2 Mn at 2.15 and 2.20 Å", "O2": "1 Nb at 1.80 Å and 2 Mn at 2.14 and 2.22 Å", "O3": "2 Nb at 1.96 and 2.08 Å and 1 Ta at 2.28 Å", "O4": "2 Ta at 1.96 and 2.05 Å (133° apart) and 1 Nb at 2.35 Å", "O5 and O6": "1 Nb at 1.92 to 2.06 Å, 1 Ta at 1.93 to 2.06 Å and 1 Mn at 2.15 to 2.18 Å"}, "shortest_distances_of_other_pairs_Å": {"Mn–Mn": 3.25, "Ta–Nb": 3.28, "Mn–Nb": 3.51, "Mn–Ta": 3.52, "Ta–Ta": 3.68, "Nb–Nb": 3.7}, "lowest_mixture_of_other_formulas": [{"formula": "MnNb2O6", "space_group": "Pbcn", "share_of_atoms": 0.5, "formation_energy_eV_per_atom": -2.861, "structure_is_from": "the Materials Project"}, {"formula": "MnTa2O6", "space_group": "Pbcn", "share_of_atoms": 0.5, "formation_energy_eV_per_atom": -3.002, "structure_is_from": "the Materials Project"}], "energy_above_that_mixture_meV_per_atom": 0}, "structure": {"cell": {"a": 5.086, "b": 14.456, "c": 5.786}, "sites": [["Mn", "2a", 0, 0, 0.069], ["Mn", "2b", 0, 0.5, 0.5806], ["Ta", "4c", 0.0115, 0.3368, 0.0742], ["Nb", "4c", 0.0118, 0.1612, 0.5677], ["O", "4c", 0.1548, 0.4178, 0.8695], ["O", "4c", 0.1542, 0.0815, 0.3647], ["O", "4c", 0.1587, 0.7436, 0.3774], ["O", "4c", 0.1647, 0.7549, 0.8788], ["O", "4c", 0.1903, 0.4008, 0.351], ["O", "4c", 0.19, 0.0991, 0.8469]], "relaxed_in": "r²SCAN+U (U = 1.7 eV on Mn)", "before_relaxation": {"source": "a calculated one from the Materials Project", "space_group": "P2_12_12", "cell": {"a": 5.14, "b": 14.613, "c": 5.867}, "sites": [["Mn", "2a", 0, 0, 0.0717], ["Mn", "2b", 0, 0.5, 0.5778], ["Ta", "4c", 0.0142, 0.3369, 0.073], ["Nb", "4c", 0.0134, 0.1617, 0.5703], ["O", "4c", 0.1534, 0.4178, 0.8672], ["O", "4c", 0.1541, 0.0812, 0.3669], ["O", "4c", 0.156, 0.7438, 0.3769], ["O", "4c", 0.162, 0.7553, 0.8821], ["O", "4c", 0.1902, 0.4005, 0.348], ["O", "4c", 0.1931, 0.0993, 0.8502]]}}, "notes_on_the_results": {"notes": ["Through its 6 O, each Mn shares edges with 2 Mn, and corners with 4 Ta and 4 Nb. Through its 6 O, Ta shares edges with 2 Nb, and corners with 4 Mn, 2 Ta (Ta–O–Ta 133°) and 2 Nb. Through its 6 O, Nb shares edges with 2 Ta, and corners with 4 Mn, 2 Ta and 2 Nb (Nb–O–Nb 132°).", "The formation energy is relative to Mn's fitted energy, bcc Ta, bcc Nb and O₂'s fitted energy.", "Its opposed Mn moments are equal, as in an antiferromagnet, and it counts as ferrimagnetic only because no symmetry relates their sites.", "Occupations of the d shells' natural orbitals, out of 1 for each spin, with U = 1.7 eV on Mn: Mn1, majority 1.00 × 3, 0.98 × 2 and minority 0.09, 0.08, 0.03 × 2, 0.02; Mn2, majority 1.00, 0.99 × 2, 0.98, 0.97 and minority 0.09, 0.08, 0.03 × 2, 0.02.", "The band gap runs from the top of the valence bands at the zone-boundary point k = (0.5, 0.5, 0) in the spin of the positive moments to the bottom of the conduction bands at a point near k = (0.33, 0, 0) in the other. At their nearest, the two edges' k-points lie 0.30 Å⁻¹ apart. The least direct gap within one spin lies at a point near k = (0.39, 0, 0). Here k is in the reciprocal axes of the conventional cell."]}, "run_times": {"relaxation_and_ground_state": ["The learned potential PET-OMat, first guess at the structure, which DFT may not use (36 atoms): 12 s on 4 vCPUs (AMD EPYC).", "r²SCAN+U single point, 4 runs (36 atoms, 24 k-points, spin-polarised): from 40 s (light settings) to 79 s on 4 vCPUs (AMD EPYC), summing to 3.5 min.", "r²SCAN+U single point, 20 runs (spin-polarised): from 12 s (36 atoms, 24 k-points, light settings) to 49 s (36 atoms, 100 k-points) on 16 vCPUs (AMD EPYC), summing to 9.8 min.", "r²SCAN+U relaxation (36 atoms, 24 k-points, spin-polarised, 6 steps): 32 s on 16 vCPUs (AMD EPYC).", "r²SCAN+U single point with band energies, 3 runs (36 atoms, spin-polarised): from 24 s (18 k-points, bands at 16 k-points) to 69 s (100 k-points, bands at 49 k-points) on 16 vCPUs (AMD EPYC), summing to 2.3 min.", "r²SCAN+U+SOC single point with band energies (36 atoms, 18 k-points, bands at 16 k-points): 53 s on 16 vCPUs (AMD EPYC).", "Together these used 3.9 vCPU-hours."]}}